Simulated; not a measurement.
{"formula": "Y2Mo4O15", "space_group": "P2_1/c", "property": "a calculation that gave no result", "of": "the paramagnet's gap, local moments and mass enhancement, from its d electrons' repulsion", "method": {"name": "DFT+DMFT, starting from the crystal as relaxed in r²SCAN", "program": "Quantum ESPRESSO 7.5", "settings": {"double_counting": "following", "bands": "pbesol", "kelvin": 600, "anion_u": true}, "in_general": "Dynamical mean-field theory solves open d shells' density–density repulsion by quantum Monte Carlo, without magnetic order, spin–orbit coupling or correlations between atoms. It starts from DFT, with a fixed U lowering anions' p levels. U is from linear response (±0.5 eV), and J 70% of the atom's. Gaps are mostly within 1 eV of measurement (Fe₂O₃'s is nearly doubled), γ within about threefold. Some Mott insulators stay metallic. This calculation starts from PBEsol's bands. In our tests its gaps on r²SCAN's and PBEsol's bands differed by up to about 0.8 eV, either way. On r²SCAN's its γ was lower in 9 of 10 metals, typically by 15%, and so further below measurement in 8. On r²SCAN's bands over a third of the high-spin oxides of Mn, Fe and Co didn't settle, and so got no values. On PBEsol's, the fluoride MnF₂'s gap is 2 to 4 eV too narrow. Quantum ESPRESSO gives the bands and U. TRIQS gives the orbitals and lattice sums, and w2dynamics the Monte Carlo, which TRIQS repeats. Our own scripts run the loop, fit the self-energy, and derive gaps, masses and γ."}, "notes": ["Its times may leave out other runs that it had begun."], "structure": {"cell": {"a": 6.818, "b": 9.605, "c": 10.587, "beta": 105.27}, "sites": [["Y", "4e", 0.2892, 0.0231, 0.7246], ["Mo", "4e", 0.1196, 0.0962, 0.1551], ["Mo", "4e", 0.4195, 0.7435, 0.9893], ["O", "2a", 0, 0, 0], ["O", "4e", 0.0523, 0.0292, 0.2914], ["O", "4e", 0.1108, 0.2227, 0.6461], ["O", "4e", 0.2557, 0.6352, 0.3843], ["O", "4e", 0.2814, 0.6529, 0.0821], ["O", "4e", 0.3767, 0.0567, 0.1812], ["O", "4e", 0.3802, 0.168, 0.9006], ["O", "4e", 0.4791, 0.1266, 0.6039]], "relaxed_in": "r²SCAN", "starting_structure": "a measured one from the Crystallography Open Database"}, "notes_on_the_results": {"notes": ["In PBEsol without spin, the d shells of Mo1 and Mo2 have under 0.25 states in the nearest 1.5 eV of the filled bands or of the empty ones. That is this method's cut-off, so it finds no open shell to correlate."]}, "run_times": {"this_calculation": ["Quantum ESPRESSO, PBEsol ground state with its orbital projections (42 atoms): 2.5 min on 16 vCPUs (AMD EPYC)."]}}